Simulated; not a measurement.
{"formula": "BaPtIn2", "space_group": "Cmcm", "property": "electric field gradients and quadrupole couplings", "method": {"name": "r²SCAN", "program": "dft", "known_error": "In our tests on 74 crystals, 83 quadrupole couplings of various elements lay typically 10% from the measured ones, and within 25% four times in five, though small ones can be far off."}, "notes": ["The gradients are for atoms at rest. Vzz is the tensor's principal value of largest size. A coupling is the size of eQVzz/h, for the isotope's tabulated quadrupole moment Q (Stone, IAEA, INDC(NDS)-0833, 2021).", "Spin–orbit coupling is left out, which can move the gradients at and beside Pt and In. In our tests it moved some heavy elements' by next to nothing, and Bi's in Bi₂Se₃ by over half."], "caution": "Some of these results are doubtful; see the notes after them.", "values": {"sites": {"Ba": {"Vzz_1e21_V_per_m2": 11.6, "asymmetry": 0.73, "isotope": "137Ba", "quadrupole_coupling_size_MHz": 66.2, "highest_NQR_line_MHz": 35.9}, "Pt": {"Vzz_1e21_V_per_m2": null}, "In": {"Vzz_1e21_V_per_m2": 9.12, "asymmetry": 0.14, "Vzz_axis": "at 67° to its shortest bond (to Pt)", "isotope": "115In", "quadrupole_coupling_size_MHz": 170, "highest_NQR_line_MHz": 28.3}}}, "structure": {"cell": {"a": 4.532, "b": 11.838, "c": 8.077}, "sites": [["Ba", "4c", 0, 0.0499, 0.25], ["Pt", "4c", 0, 0.7751, 0.25], ["In", "8f", 0, 0.3335, 0.057]], "relaxed_in": "r²SCAN", "starting_structure": "a calculated one from the Materials Project"}, "ground_state": {"method": "r²SCAN", "program": "dft", "energy_above_hull_meV_per_atom": 0, "magnetic_order": "none"}, "notes_on_the_results": {"notes": ["In 10²¹ V/m², Vzz comes out as +18.6 (asymmetry 0.16) at Pt. That isn't given as a value, since it's what is left of large parts that cancel, on which our codes have disagreed.", "By Löwdin's projections, In's p orbital along the axis of Vzz holds 0.65 electrons, and the two across it 0.71 each on average. These counts move charge from anions to cations, so they compare only between sites with like neighbours, and to about 0.03 electron. So small an imbalance says little about the gradient.", "At Ba, a coarser mesh of k-points may change the gradient by up to a quarter, or by 0.04 × 10²¹ V/m² where it is small."]}, "run_times": {"this_property": ["r²SCAN single point with electric field gradients, 2 runs (8 atoms): 31 s (1,944 k-points) and 37 s (864 k-points) on 16 vCPUs (Intel Xeon).", "r²SCAN single point (8 atoms, 480 k-points): 16 s on 4 vCPUs (AMD EPYC).", "Together these used 19 vCPU-minutes."]}}